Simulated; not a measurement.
{"title": "Nb dissolved in hexagonal MoC", "series": ["Guests in hexagonal MoC, between the sites", "Guests in hexagonal MoC, on the Mo site", "Nb in conducting carbides, between the sites", "Nb in conducting carbides, on a metal's site"], "method": "Plane-wave PAW DFT in our DFT code, in a neutral periodic cell of the ideal crystal, of fixed size, at 0 K, with no zero-point energy or spin–orbit coupling. The learned potential PET-OMat-S 1.0 proposed starting structures, and gives none of the values. r²SCAN relaxed them with quicker settings: a 2×2×2 k-mesh, a smearing of 0.2 eV, coarser grids, larger cores for a host's late metals, and plane waves that fade out around 390 eV. r²SCAN's energies are single points at those structures, on a 6×6×6 mesh (interpolated from a coarser one) with that cutoff at 450 eV and a search for lower electronic and magnetic states, and are extrapolated from a smearing of 0.1 eV to none. PBEsol, RPBE and optB86b-vdW gave single points on the coarse mesh, with spin only where r²SCAN has moments and with those structures stretched to each one's own lattice, and take r²SCAN's correction for the mesh.", "definitions": "A solution energy is that of putting one guest atom in the crystal, and is positive where that costs energy. The guest comes from body-centred cubic Nb. A removed host atom goes to a reservoir at either of two limits. Each is where the host meets that pure element (body-centred cubic Mo; diamond) or, if that comes first, where the other element's vacancies cost nothing. Each method has its own limits, which are named as in r²SCAN. These are outer bounds, which ignore antisites, the host's other compounds and any that the guest would form. A relaxation volume is by how much the defect would swell the crystal at a fixed shape (which the bulk modulus also assumes), from the cell's pressure. The strain energy is roughly what that swelling would take off the solution energy, and hasn't been taken off. A route's highest saddle includes the making of any vacancy, and so is its activation energy in equilibrium, along its easiest direction. Routes and sites that aren't listed aren't compared, and may be lower.", "known_errors": "These solution energies haven't been checked against measurements. Interstitials' barriers in compounds haven't been checked against measurements. In compounds, activation energies were on average 51% off the measured ones, and 9 of 10 were too high. That misses our mark for the values. In tests, a final mesh 1.6 times as dense moved 9 solution energies by 0.03 eV on average (0.9% of their size, and 0.06 eV at most). Cells of twice the size moved 15 solution energies by 0.05 eV on average (1.4% of their size, and 0.19 eV at most). VASP in our DFT code's place moved 9 solution energies by 0.01 eV on average (0.3% of their size, and 0.03 eV at most).", "host": {"name": "hexagonal MoC", "structure": "WC type", "space_group": "P-6m2 (187)", "r²SCAN lattice constants, Å": [2.912, 2.912, 2.817], "r²SCAN bulk modulus, GPa": 365, "supercell": "128 sites, at least 11.27 Å from their images", "formation energy, eV per atom": {"r²SCAN": -0.21, "PBEsol": -0.23, "RPBE": -0.18, "optB86b-vdW": -0.23}, "r²SCAN mean Bader charges, e": {"Mo": 1.34, "C": -1.34}, "r²SCAN chemical potentials, in eV from the pure elements'": {"Mo-rich": {"Mo": 0.0, "C": -0.43}, "C-rich": {"Mo": -0.43, "C": 0.0}}}, "sites": {"on the Mo site": {"solution energy, eV": {"against pure Mo": {"r²SCAN": -0.1, "PBEsol": 0.03, "RPBE": -0.04, "optB86b-vdW": -0.03}, "Mo-rich": {"r²SCAN": -0.1, "PBEsol": 0.03, "RPBE": -0.04, "optB86b-vdW": -0.03}, "C-rich": {"r²SCAN": -0.52, "PBEsol": -0.42, "RPBE": -0.41, "optB86b-vdW": -0.49}}, "agreement": "r²SCAN, PBEsol, RPBE and optB86b-vdW put its value against pure Mo from -0.10 to 0.03 eV, a spread of 130% of r²SCAN's value, and differ on its sign.", "in r²SCAN": {"guest's nearest atoms' distances, Å": {"C": [2.23, 2.23, 2.23, 2.23, 2.23, 2.23], "Mo": [2.82, 2.82]}, "guest's Bader charge, e": 1.69, "guest's Bader volume, Å³": 10.6, "guest's moment, μB": 0.0, "relaxation volume, Å³": 2.3, "those distances in the perfect crystal, Å": {"C": [2.19, 2.19, 2.19, 2.19, 2.19, 2.19], "Mo": [2.82, 2.82]}, "guest's distance from the site, Å": 0.0, "largest move of a host atom, Å": 0.04, "strain energy of the fixed cell, eV": 0.0, "atoms around the guest (x y z from it, Å)": "C 1.48 -0.85 1.44; C -1.48 -0.85 1.44; C -1.48 -0.85 -1.44; C 1.48 -0.85 -1.44; C 0.00 1.71 1.44; C 0.00 1.71 -1.44; Mo 0.00 0.00 2.82; Mo 0.00 0.00 -2.82; Mo -2.92 0.00 0.00; Mo 1.46 2.53 0.00; Mo -1.46 2.53 0.00; Mo 2.92 0.00 0.00; Mo 1.46 -2.53 0.00; Mo -1.46 -2.53 0.00"}}, "added, as an interstitial": {"solution energy, eV": {"r²SCAN": 8.48, "PBEsol": 8.38, "RPBE": 8.2, "optB86b-vdW": 8.33}, "agreement": "r²SCAN, PBEsol, RPBE and optB86b-vdW put it from 8.20 to 8.48 eV, a spread of 3% of r²SCAN's value.", "in r²SCAN": {"form": "The guest is on a site of Mo, 0.07 Å from its centre. Empty or shared site: C (2.2 Å from the guest). An atom of C (2.3 Å from the guest) lies off the sites, 1.59 Å from an atom of C. An atom of Mo (2.9 Å from the guest) lies off the sites, 2.23 Å from an atom of C.", "guest's nearest atoms' distances, Å": {"C": [2.2, 2.2, 2.21, 2.25, 2.25, 2.31], "Mo": [2.8]}, "guest's Bader charge, e": 1.63, "guest's Bader volume, Å³": 10.9, "guest's moment, μB": 0.0, "relaxation volume, Å³": 21.0, "atoms around the guest (x y z from it, Å)": "C -1.49 -0.80 1.41; C 1.46 -0.81 1.43; C -1.44 -0.81 -1.47; C -0.01 1.75 1.41; C 0.10 1.71 -1.46; C 1.55 0.94 -1.44; Mo -0.01 0.05 2.80; Mo 0.00 0.01 -2.89; Mo -1.50 -2.49 -0.02; Mo -2.92 0.06 -0.03; Mo 2.22 -1.22 -1.45; Mo -1.45 2.57 -0.02; Mo 1.34 -2.69 0.11; Mo 1.45 2.67 0.02; Mo 3.07 0.24 0.17", "strain energy of the fixed cell, eV": 0.38}}}, "compared": {"Mo-rich": {"lowest of these sites": {"r²SCAN": "Mo site", "PBEsol": "Mo site", "RPBE": "Mo site", "optB86b-vdW": "Mo site"}, "each route's highest saddle over the guest on its lowest site, eV": {"as an interstitial": {"r²SCAN": 12.26, "PBEsol": 12.35, "RPBE": 11.84, "optB86b-vdW": 12.1}, "by Mo vacancies": {"r²SCAN": 8.79, "PBEsol": 9.25, "RPBE": 8.33, "optB86b-vdW": 8.98}}, "lowest of these routes": {"r²SCAN": "by Mo vacancies", "PBEsol": "by Mo vacancies", "RPBE": "by Mo vacancies", "optB86b-vdW": "by Mo vacancies"}}, "C-rich": {"lowest of these sites": {"r²SCAN": "Mo site", "PBEsol": "Mo site", "RPBE": "Mo site", "optB86b-vdW": "Mo site"}, "each route's highest saddle over the guest on its lowest site, eV": {"as an interstitial": {"r²SCAN": 12.69, "PBEsol": 12.8, "RPBE": 12.2, "optB86b-vdW": 12.55}, "by Mo vacancies": {"r²SCAN": 8.36, "PBEsol": 8.8, "RPBE": 7.96, "optB86b-vdW": 8.53}}, "lowest of these routes": {"r²SCAN": "by Mo vacancies", "PBEsol": "by Mo vacancies", "RPBE": "by Mo vacancies", "optB86b-vdW": "by Mo vacancies"}}}, "run_times": ["r²SCAN relaxation of the perfect supercell, in our DFT code (128 atoms): 54 s on 16 vCPUs (AMD EPYC).", "r²SCAN single points at the full cutoff, on the fine mesh with a search for lower electronic states, and on the coarse mesh, in our DFT code (128 atoms): 450 s on 16 vCPUs (AMD EPYC).", "single points in PBEsol, RPBE, optB86b-vdW, in our DFT code (128 atoms): 96 s on 8 vCPUs (AMD EPYC).", "relaxations of a reference crystal or molecule in each functional, in our DFT code, 8 runs (1 to 8 atoms): 4 to 15 s each on 8 vCPUs (AMD EPYC).", "a search for single sites' forms with the learned potential PET-OMat-S 1.0, which only proposes structures (128 atoms): 57 s on 4 vCPUs (AMD EPYC).", "r²SCAN relaxations of one site, in our DFT code (128 atoms): 352 s on 8 vCPUs (AMD EPYC 9755).", "r²SCAN single points at the full cutoff, on the fine mesh with a search for lower electronic states, and on the coarse mesh, in our DFT code, 8 runs (128 to 129 atoms): 29 to 61 s each on one H100.", "single points in PBEsol, RPBE, optB86b-vdW, in our DFT code, 2 runs (128 to 129 atoms): 13 to 36 s each on one H100.", "a search for forms and paths with the learned potential PET-OMat-S 1.0, which only proposes structures, 2 runs (129 atoms): 4,069 to 4,207 s each on 8 vCPUs (AMD EPYC).", "a stretch of the search for the lowest path, which is many r²SCAN relaxations and elastic bands, in our DFT code, 3 runs (129 atoms): 730 to 2,725 s each on one H100.", "a search for forms and paths with the learned potential PET-MAD-S 1.6, which only proposes structures (129 atoms): 6,435 s on 8 vCPUs (AMD EPYC)."]}